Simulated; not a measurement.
{"formula": "K", "space_group": "Cmcm", "property": "optical response and colour of a metal", "method": {"name": "r²SCAN", "program": "dft", "known_error": "In our tests on 21 metals, its reflectance near 633 nm missed the measured one by 4 percentage points in the median, but by 19 to 28 in copper, TiN and AuAl₂, and in an earlier test by 38 in VN."}, "notes": ["The spectrum is that of independent particles, without local fields or spin–orbit coupling. The free electrons' damping isn't calculated, but taken as 0.1 eV. The transitions between bands are smeared by 0.1 eV, and their lifetimes, which would smooth peaks and dips, are left out.", "A reflectance is a flat surface's at normal incidence, and the colour is that of its mirror reflection in daylight. They and ε are means over polarisations. The film is free-standing and has that mean ε, and the sunlight is AM1.5G. The sphere is far smaller than the wavelength, and a value for a range is a mean over photon energy.", "The lowest plasmon is taken as the first energy at which ε₁ rises through zero with an ε₂ under 2, or under 5 if that zero is sharp. The strongest peak of energy loss can lie far higher.", "The remaining notes are on the crystal's structure and ground state.", "The crystal's structure is within 0.1 Å of space group P6_3/mmc."], "values": {"unscreened_plasma_energy_of_free_electrons_eV": 4.24, "polarisation_of_plasmon_and_onset": "none, as they are those of the mean ε", "lowest_plasmon_eV": 3.75, "interband_onset_eV": null, "reflectance_percent": {"450 nm": 88, "550 nm": 92, "633 nm": 93, "650 nm": 93}, "permittivity_at_633_nm": {"ε1": -3.4, "ε2": 0.28}, "interband_ε2": {"0.5 eV": 0.0, "0.75 eV": 0.0, "1 eV": 0.01, "1.25 eV": 0.02, "1.5 eV": 0.03, "2 eV": 0.04, "3 eV": 0.05, "5 eV": 0.04}, "plasmonic_quality_−ε1/ε2_at_633_nm": 12, "colour_CIELAB": {"L*": 97, "a*": 0, "b*": 3, "C*": 3}, "sunlight_absorbed_by_an_opaque_piece_percent": 8, "daylight_through_a_10_nm_film_percent": 94, "width_of_hyperbolic_range_eV": 0.0, "absorption_of_a_small_sphere_in_water_um2_per_um3": {"400 to 700 nm": 89, "700 to 1350 nm": 11}, "mean_interband_ε2_from_800_to_2500_nm": 0.01}, "measured": ["Measured on K (bcc, Im-3m): plasma energy 3.72 eV (optical)."], "structure": {"cell": {"a": 4.791, "b": 8.218, "c": 15.599}, "sites": [["K", "4a", 0, 0, 0], ["K", "4c", 0, 0.3381, 0.25]], "relaxed_in": "r²SCAN", "starting_structure": "a calculated one from the Materials Project"}, "ground_state": {"method": "r²SCAN", "program": "dft", "energy_above_hull_meV_per_atom": 0, "magnetic_order": "none"}, "notes_on_the_results": {"notes": ["With the transitions between bands, the lowest plasmon lies at 3.75 eV, where the mean ε₁ rises through zero and ε₂, with the free electrons' part, is 0.09. By axis, the lowest plasmons are: 3.76 eV along a, 3.76 eV along b and 3.74 eV along c.", "Up to 8 eV, the mean ε₂ of the transitions between bands has a local peak of 0.29 at 6.9 eV. It stays under 1 up to 19 eV, the highest energy that is looked at. So the end of the clear window above the plasmon isn't found, and its width gets no value.", "Between 0.5 and 5 eV, a small sphere of it in water absorbs with its most prominent peak at 1.93 eV, where its cross-section for each volume is 711 μm² per μm³ and ε is −3.5 + 0.29i. The sphere's plasmon needs ε₁ near −3.5 and a small ε₂.", "The remaining notes are on the crystal's structure and ground state.", "The crystal's relaxation began in space group Pnma with 8 atoms in the primitive cell, and ended within 0.03 Å of the higher symmetry of space group Cmcm."]}, "run_times": {"this_property": ["r²SCAN single point with independent-particle optics (4 atoms, 243 k-points, 97 bands, k·p interpolation between the k-points): 70 s on 4 vCPUs (AMD EPYC)."]}}